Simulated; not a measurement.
{"material": "amorphous SiO₂/largely crystalline HfO₂ with an oxide layer of 75% Al and 25% Po", "family": "dipole layers between amorphous silica and largely crystalline hafnia", "design": {"dopant": "Po", "codopant": "Al", "share": 75}, "added_cations_1e14_per_cm2": {"Al": 5.44, "Po": 1.81}, "method": "Learned potentials made this structure. NEP89 quenched the two films, and PET-MAD relaxed them, and then, with every mass set to 25 u, melted the middle of the stack at 5000 K, held it at 3200 K for 4.5 ps, cooled it to 1400 K in 9 ps and then to 100 K, and relaxed it. r²SCAN at 500 eV (PAW, Γ point, dipole correction) then relaxed it for up to 12 steps, towards 0.12 eV/Å. Atoms tagged 0 stayed where the potentials put them, and those tagged 2 moved as one body. The undoped stacks' and crystalline oxides' values were calculated beforehand in the DFT code, with the same PAW files. A threshold shift is the vacuum step of a blank, which is the same stack with a layer of HfO₂, less this stack's.", "check_against_measurements": "This method missed its check: for six elements, differences between mean shifts were 0.32 V off, where 0.25 was allowed and predicting no change gives 0.44. That supports a large change's direction, and not its size. The other quantities are unchecked. Measured with Al alone, in other stacks: +40 mV for each 10¹⁴/cm² (Suarez-Segovia et al., IEEE Electron Device Letters), and +0.12 V for 0.56 nm of its oxide (Zheng et al., IEEE Transactions on Electron Devices, 2022). No measured shift was compared for Po.", "limits": "There is no silicon channel, gate metal or fixed charge, and the layer was put at the interface by hand. The potentials have no explicit long-range electrostatics. PET-MAD's energies favour large dipoles more than r²SCAN's do, so it probably exaggerates differences between layers. The slab's free faces can set its gap. The melt's height is fixed by an assumed volume for each oxide, which the added thickness mostly repeats.", "note": "This is one small glass. Its step scatters from glass to glass by 0.6 to 1.2 V, depending on the layer, so only the mean of many is a prediction. A state's shares are as the DFT code divides it among the atoms, and another division would give other shares.", "zero_of_the_shifts": "The blank only adds HfO₂ to HfO₂, which should shift nothing, yet its vacuum step lies 0.26 ± 0.05 V from that of the stack with no layer, for an unknown cause. So the zero of these shifts is unsure by about that much, and those from the blank were mostly more negative than the measured ones.", "threshold_shift_of_all_cells_V": {"mean": -0.368, "standard_error": 0.079, "cells": 126, "mean_from_the_stack_with_no_layer": -0.106}, "r2SCAN": {"vacuum_step_hafnia_less_silica_eV": -1.173, "slab_gap_eV": 3.281, "highest_filled_state_shares": {"O": 0.95, "Si": 0.0, "Hf": 0.05, "Al": 0.0, "Po": 0.0}, "lowest_empty_state_shares": {"O": 0.46, "Si": 0.01, "Hf": 0.08, "Al": 0.01, "Po": 0.44}, "threshold_shift_V": -0.826, "largest_force_left_eV_per_angstrom": 0.233, "dopants": {"Al": {"effective_coordination_number": 4.05, "oxygen_bond_angstrom": 1.769, "share_of_its_oxygens_on_Si": 0.19, "share_of_its_oxygens_on_Hf": 0.67}, "Po": {"effective_coordination_number": 3.29, "oxygen_bond_angstrom": 2.037, "share_of_its_oxygens_on_Si": 0.14, "share_of_its_oxygens_on_Hf": 0.57}}, "Si_O_Si_bridges": 45, "oxygens_on_one_Si": 6, "O_O_bonds": 0}, "HSE06_on_that_structure": {"vacuum_step_hafnia_less_silica_eV": -1.214, "slab_gap_eV": 4.243}, "structure_from_the_learned_potentials": {"cell_angstrom": [10.5, 10.5, 29.0], "elements": "O O O O Si O O Si O O O Si O O Si O O Si O O O O O O O O O O Si O Si O Si O O Si O Si O O O O Si O Si O O Si O O Si Si Si O O Si O O O O O Si Si O Si Si O Si Si Si O O O O O O O O O O O Hf Hf O Hf Hf O O O O O O O O O O O O O Hf O Hf O Hf O O O Hf O O O O Hf O O O O O Hf O Hf O Hf Hf Hf Hf Hf Hf Hf Hf O O O Hf Hf O O Hf O O O Hf O Hf O Al O O O O Po O O Al O O Po Al Al O O O Al O Al", "tags": "101111010100111100110011010010011000100010010101010101110000000101001001112111112221212111222121222222121211122211112212112111112122122222221112111111111111111111111", "positions_angstrom": [[1.487, 2.125, 9.925], [8.316, 8.392, 5.634], [3.444, 3.683, 11.327], [1.316, 9.932, 12.776], [2.055, 0.645, 13.538], [8.025, 4.506, 12.35], [6.318, 6.711, 5.456], [2.77, 2.252, 10.92], [1.421, 1.264, 5.71], [6.312, 0.523, 10.584], [6.534, 1.057, 6.135], [5.37, 5.598, 6.148], [4.273, 9.373, 10.554], [4.49, 4.792, 9.338], [8.718, 7.558, 11.055], [10.348, 3.237, 12.61], [9.181, 1.003, 5.776], [1.27, 0.757, 9.007], [5.772, 1.807, 12.941], [8.146, 1.996, 11.769], [0.269, 9.429, 5.91], [5.67, 9.144, 5.942], [7.638, 7.05, 12.164], [3.637, 7.145, 9.727], [2.613, 5.385, 7.751], [5.564, 5.394, 11.72], [7.86, 4.992, 8.312], [8.038, 2.604, 7.493], [4.898, 4.262, 10.77], [3.978, 0.631, 5.911], [2.709, 4.539, 6.366], [9.217, 6.294, 10.158], [3.506, 8.047, 11.079], [3.137, 3.019, 6.664], [5.168, 0.045, 8.208], [8.206, 8.943, 8.535], [0.88, 10.113, 10.087], [0.126, 0.5, 6.293], [1.202, 4.577, 5.774], [2.591, 0.856, 8.08], [2.292, 1.765, 12.382], [9.595, 8.329, 7.956], [6.825, 8.054, 6.217], [3.934, 7.668, 12.582], [2.78, 1.459, 6.579], [3.92, 1.36, 10.252], [8.992, 4.563, 5.972], [6.916, 5.649, 12.607], [10.44, 6.802, 5.982], [6.017, 3.105, 10.648], [10.389, 5.257, 6.455], [0.826, 9.164, 11.437], [3.793, 6.082, 8.591], [9.938, 8.395, 11.738], [9.368, 3.707, 10.17], [6.533, 1.836, 11.517], [3.939, 5.173, 5.479], [8.042, 10.459, 7.969], [7.034, 8.044, 7.846], [0.086, 0.824, 7.906], [4.993, 6.322, 7.548], [9.786, 8.22, 6.341], [7.77, 4.099, 6.962], [8.06, 8.71, 10.104], [9.235, 4.966, 9.181], [4.92, 0.159, 9.828], [6.305, 4.276, 6.304], [5.329, 0.082, 6.585], [9.02, 3.391, 11.732], [7.97, 1.132, 6.857], [10.423, 5.112, 8.089], [1.893, 8.031, 11.133], [7.775, 1.792, 18.465], [9.91, 3.248, 19.799], [5.824, 7.032, 23.49], [4.566, 4.946, 17.481], [0.171, 5.242, 14.497], [9.784, 5.271, 17.366], [6.987, 8.726, 15.434], [7.126, 10.443, 20.013], [8.586, 1.781, 21.728], [1.866, 8.778, 23.116], [4.453, 0.029, 22.017], [2.524, 1.152, 16.936], [9.7, 3.531, 22.017], [5.913, 5.381, 19.296], [5.865, 5.275, 21.534], [9.545, 7.74, 16.605], [4.738, 1.631, 17.893], [7.928, 9.133, 18.083], [8.266, 7.027, 23.542], [3.014, 0.028, 23.541], [3.338, 5.279, 21.729], [7.677, 4.712, 18.7], [0.573, 7.03, 23.488], [2.135, 7.226, 19.736], [5.824, 3.528, 23.492], [0.616, 8.777, 21.531], [3.014, 3.528, 23.544], [1.866, 5.278, 23.116], [8.265, 0.028, 23.54], [7.118, 8.777, 23.118], [4.49, 3.124, 15.334], [1.867, 1.776, 23.116], [9.077, 0.124, 16.038], [0.615, 5.279, 21.53], [9.96, 0.034, 19.742], [0.913, 8.726, 19.485], [0.012, 1.926, 17.608], [3.337, 1.78, 21.728], [8.588, 8.778, 21.727], [8.586, 5.28, 21.726], [3.225, 7.104, 18.15], [1.763, 3.407, 15.989], [3.28, 5.389, 14.194], [9.876, 7.429, 19.591], [8.265, 3.53, 23.544], [5.864, 1.77, 21.534], [6.234, 8.669, 19.457], [0.614, 1.77, 21.532], [4.907, 5.115, 15.32], [4.681, 10.468, 19.855], [7.117, 1.777, 23.118], [8.584, 6.673, 18.25], [3.467, 10.403, 18.168], [3.454, 3.125, 17.355], [0.897, 1.879, 19.477], [0.579, 6.537, 15.952], [4.452, 3.53, 22.02], [5.991, 1.658, 19.468], [3.014, 7.028, 23.542], [5.865, 8.776, 21.534], [4.71, 7.026, 19.723], [9.703, 0.029, 22.015], [7.117, 5.278, 23.118], [3.337, 8.778, 21.727], [0.574, 3.53, 23.486], [4.452, 7.03, 22.017], [5.824, 0.03, 23.49], [0.573, 0.029, 23.488], [5.184, 3.53, 19.83], [9.064, 3.452, 17.912], [6.563, 6.782, 17.444], [9.703, 7.029, 22.015], [2.03, 5.978, 17.134], [8.442, 0.178, 18.887], [1.698, 7.642, 14.787], [4.434, 7.195, 15.549], [7.261, 7.004, 19.868], [2.176, 8.799, 17.738], [1.479, 3.905, 13.872], [2.009, 0.097, 19.546], [3.495, 0.504, 14.253], [4.901, 1.566, 14.456], [6.426, 5.532, 14.157], [8.492, 3.011, 15.976], [8.082, 1.439, 14.827], [3.235, 7.22, 14.128], [1.068, 1.761, 16.221], [4.874, 8.834, 17.733], [0.941, 1.306, 14.552], [6.24, 1.025, 15.495], [5.788, 7.982, 16.37], [2.368, 3.073, 18.971], [8.395, 9.047, 16.325]]}, "structure_after_r2SCAN": {"cell_angstrom": [10.5, 10.5, 29.0], "elements": "O O O O Si O O Si O O O Si O O Si O O Si O O O O O O O O O O Si O Si O Si O O Si O Si O O O O Si O Si O O Si O O Si Si Si O O Si O O O O O Si Si O Si Si O Si Si Si O O O O O O O O O O O Hf Hf O Hf Hf O O O O O O O O O O O O O Hf O Hf O Hf O O O Hf O O O O Hf O O O O O Hf O Hf O Hf Hf Hf Hf Hf Hf Hf Hf O O O Hf Hf O O Hf O O O Hf O Hf O Al O O O O Po O O Al O O Po Al Al O O O Al O Al", "tags": "101111010100111100110011010010011000100010010101010101110000000101001001112111112221212111222121222222121211122211112212112111112122122222221112111111111111111111111", "positions_angstrom": [[1.477, 2.106, 9.95], [8.316, 8.392, 5.634], [3.462, 3.686, 11.352], [1.599, 9.811, 12.559], [2.09, 0.543, 13.454], [8.057, 4.465, 12.284], [6.318, 6.711, 5.456], [2.784, 2.256, 10.91], [1.421, 1.264, 5.71], [6.262, 0.482, 10.586], [6.534, 1.057, 6.135], [5.37, 5.598, 6.148], [4.044, 9.52, 10.492], [4.438, 4.799, 9.366], [8.749, 7.561, 11.035], [10.338, 3.104, 12.59], [9.181, 1.003, 5.776], [1.27, 0.757, 9.007], [5.81, 1.832, 12.898], [8.148, 1.945, 11.699], [0.269, 9.429, 5.91], [5.67, 9.144, 5.942], [7.684, 7.036, 12.136], [3.765, 7.259, 9.605], [2.613, 5.385, 7.751], [5.612, 5.385, 11.687], [7.86, 4.992, 8.312], [8.038, 2.604, 7.493], [4.916, 4.256, 10.767], [3.978, 0.631, 5.911], [2.709, 4.539, 6.366], [9.249, 6.299, 10.146], [3.46, 8.084, 10.949], [3.137, 3.019, 6.664], [5.168, 0.045, 8.208], [8.206, 8.943, 8.535], [0.892, 10.06, 10.018], [0.126, 0.5, 6.293], [1.202, 4.577, 5.774], [2.591, 0.856, 8.08], [2.319, 1.762, 12.378], [9.595, 8.329, 7.956], [6.825, 8.054, 6.217], [3.951, 7.718, 12.417], [2.78, 1.459, 6.579], [3.965, 1.486, 10.169], [8.992, 4.563, 5.972], [6.98, 5.626, 12.554], [10.44, 6.802, 5.982], [6.035, 3.105, 10.593], [10.389, 5.257, 6.455], [0.877, 9.075, 11.326], [3.793, 6.082, 8.591], [9.965, 8.406, 11.725], [9.406, 3.694, 10.144], [6.534, 1.826, 11.458], [3.939, 5.173, 5.479], [8.042, 10.459, 7.969], [7.034, 8.044, 7.846], [0.086, 0.824, 7.906], [4.993, 6.322, 7.548], [9.786, 8.22, 6.341], [7.77, 4.099, 6.962], [8.074, 8.716, 10.106], [9.235, 4.966, 9.181], [4.872, 0.201, 9.795], [6.305, 4.276, 6.304], [5.329, 0.082, 6.585], [9.041, 3.329, 11.691], [7.97, 1.132, 6.857], [10.423, 5.112, 8.089], [1.848, 7.87, 10.943], [7.702, 1.902, 18.045], [9.85, 3.272, 19.396], [5.776, 7.055, 23.072], [4.466, 5.037, 17.254], [0.203, 5.382, 14.071], [9.743, 5.314, 16.967], [6.983, 8.865, 15.034], [7.128, 10.492, 19.453], [8.539, 1.804, 21.31], [1.819, 8.801, 22.698], [4.405, 0.052, 21.599], [2.401, 1.273, 16.723], [9.653, 3.554, 21.599], [5.847, 5.402, 18.948], [5.817, 5.298, 21.116], [9.546, 7.772, 16.228], [4.635, 1.695, 17.555], [7.845, 8.939, 17.734], [8.218, 7.05, 23.124], [2.967, 0.052, 23.123], [3.29, 5.302, 21.311], [7.597, 4.759, 18.292], [0.526, 7.054, 23.07], [2.047, 7.237, 19.324], [5.776, 3.551, 23.074], [0.569, 8.8, 21.113], [2.967, 3.551, 23.126], [1.818, 5.301, 22.698], [8.218, 0.051, 23.122], [7.071, 8.8, 22.7], [4.469, 3.239, 15.134], [1.819, 1.799, 22.698], [8.854, 0.169, 16.221], [0.567, 5.302, 21.112], [9.893, 0.056, 19.214], [0.845, 8.757, 19.075], [-0.052, 2.039, 17.196], [3.29, 1.803, 21.31], [8.541, 8.801, 21.309], [8.538, 5.303, 21.308], [3.171, 7.097, 17.783], [1.689, 3.364, 15.437], [3.311, 5.452, 13.99], [9.816, 7.44, 19.197], [8.218, 3.553, 23.126], [5.817, 1.794, 21.116], [6.182, 8.732, 19.079], [0.566, 1.793, 21.114], [4.938, 5.233, 15.189], [4.656, 10.484, 19.456], [7.07, 1.8, 22.7], [8.5, 6.705, 17.87], [3.413, 10.431, 17.808], [3.364, 3.195, 17.099], [0.826, 1.881, 19.061], [0.544, 6.545, 15.629], [4.404, 3.553, 21.602], [5.965, 1.691, 19.062], [2.967, 7.051, 23.124], [5.818, 8.799, 21.116], [4.644, 7.066, 19.322], [9.655, 0.052, 21.597], [7.07, 5.301, 22.7], [3.29, 8.802, 21.309], [0.527, 3.554, 23.068], [4.405, 7.054, 21.599], [5.777, 0.053, 23.072], [0.526, 0.052, 23.07], [5.108, 3.548, 19.437], [8.999, 3.515, 17.537], [6.507, 6.723, 16.884], [9.655, 7.052, 21.597], [2.023, 5.904, 16.75], [8.417, 0.211, 18.223], [1.675, 7.714, 14.534], [4.394, 7.295, 15.281], [7.167, 7.01, 19.444], [2.156, 8.817, 17.349], [1.543, 4.063, 13.5], [1.977, 0.106, 19.2], [3.518, 0.512, 14.215], [4.875, 1.643, 14.383], [6.523, 5.555, 14.097], [8.45, 3.038, 15.553], [7.998, 1.326, 14.715], [3.21, 7.262, 13.924], [1.001, 1.775, 15.854], [4.892, 8.919, 17.349], [0.835, 0.913, 14.399], [6.185, 1.117, 15.444], [5.789, 8.089, 15.992], [2.26, 3.175, 18.68], [8.355, 8.997, 16.017]]}, "run_times": ["melt and quench of 2 cells with the learned potential PET-MAD, 64 runs (165 atoms): 3,810 to 7,407 s each on 4 vCPUs (AMD EPYC).", "r²SCAN relaxation, 127 runs (165 atoms): 298 to 1,766 s each on 16 vCPUs (AMD EPYC, Intel Xeon).", "HSE06 single point, 4 runs (165 atoms): 636 to 881 s each on 16 vCPUs (AMD EPYC, Intel Xeon)."]}